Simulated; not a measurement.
{"material": "amorphous Al₅₈Sr₂₂Hf₂₀ oxide", "nominal_atomic_percent": {"Al": 23.29, "Hf": 8.03, "O": 59.84, "Sr": 8.84}, "how_its_cells_were_made": "The learned potential PET-MAD-S 1.6 cooled 6 melts of about 100 atoms (starting temperature 3600 to 4200 K) at 80 to 92 K/ps, with its pressure corrected to DFT's, to 45% of their starting temperature, and then to 300 K in a few ps. VASP, in r²SCAN+rVV10 without spin, then relaxed each glass's atoms and volume at 0 K. Springs kept the hot anions from pairing. So fast a quench leaves more disorder than a real glass has, and the composition may really crystallise or unmix.", "cell": "Number 2 of 6. One cell's values scatter about the glass's.", "atoms_in_the_cell": {"Al": 24, "Hf": 8, "O": 61, "Sr": 9}, "structure": {"method": "A learned potential's quench, last relaxed in r²SCAN+rVV10 by our DFT code.", "cubic_cell_side_angstrom": 10.97, "positions_angstrom": {"Al": [[6.47, 6.16, 1.48], [9.64, 4.18, 5.72], [8.89, 4.42, 9.84], [0.24, 9.85, 5.21], [3.04, 8.44, 6.15], [9.42, 9.81, 9.83], [5.33, 4.0, 3.44], [7.96, 2.15, 7.92], [9.71, 1.81, 10.89], [2.04, 10.25, 3.28], [3.75, 10.67, 10.82], [6.56, 9.61, 10.07], [3.75, 1.54, 2.39], [7.14, 4.54, 5.81], [5.51, 0.6, 7.15], [10.79, 10.13, 1.69], [8.23, 8.58, 1.13], [1.72, 1.61, 0.56], [0.87, 3.48, 9.32], [8.28, 10.0, 3.86], [0.87, 6.7, 5.65], [10.81, 1.73, 6.73], [2.12, 8.36, 0.94], [4.72, 8.96, 8.41]], "Hf": [[6.07, 6.09, 8.92], [8.42, 10.2, 7.12], [4.28, 2.65, 9.11], [3.32, 6.84, 3.16], [6.23, 7.93, 6.07], [2.9, 1.11, 5.8], [6.57, 1.6, 4.57], [8.65, 3.91, 2.44]], "O": [[10.01, 0.01, 0.03], [9.34, 10.26, 5.26], [8.69, 4.74, 0.56], [6.87, 9.65, 0.8], [5.22, 2.29, 2.97], [4.87, 0.69, 5.44], [2.57, 3.8, 9.58], [9.37, 1.1, 7.54], [8.03, 8.21, 6.95], [2.75, 2.97, 5.58], [10.16, 9.56, 8.27], [10.86, 8.15, 5.57], [10.34, 4.86, 2.78], [8.94, 2.17, 1.41], [7.93, 7.06, 1.88], [0.3, 10.17, 3.46], [7.24, 0.83, 6.34], [2.16, 7.01, 6.73], [2.59, 2.65, 1.68], [3.26, 9.48, 7.54], [0.84, 0.35, 6.19], [6.2, 1.89, 8.27], [3.84, 4.86, 3.31], [8.06, 2.59, 3.87], [4.3, 7.82, 4.92], [3.8, 1.18, 7.66], [7.86, 10.44, 9.22], [2.33, 6.62, 1.31], [0.78, 2.32, 8.05], [5.02, 2.68, 10.86], [6.01, 8.11, 9.48], [6.61, 4.64, 2.43], [10.64, 2.83, 5.39], [10.61, 5.55, 6.17], [4.79, 7.36, 7.56], [5.94, 9.77, 7.21], [7.22, 8.63, 4.39], [1.68, 6.22, 4.19], [2.17, 9.55, 5.03], [6.44, 5.98, 6.4], [2.86, 9.18, 10.58], [8.42, 4.98, 4.68], [5.05, 10.42, 9.65], [1.34, 0.16, 1.49], [2.86, 0.78, 3.71], [4.36, 0.21, 1.41], [7.03, 0.12, 3.34], [0.4, 8.58, 1.04], [9.13, 9.5, 2.36], [7.98, 5.55, 8.87], [4.94, 4.49, 8.45], [8.26, 3.59, 6.84], [9.05, 8.29, 10.58], [8.68, 2.63, 9.6], [0.37, 2.46, 10.78], [5.81, 3.65, 5.12], [5.11, 7.02, 2.23], [10.63, 4.81, 9.49], [5.86, 5.77, 10.85], [2.87, 8.88, 2.5], [2.78, 1.05, 10.23]], "Sr": [[3.78, 5.14, 6.41], [1.38, 3.74, 3.72], [3.74, 4.7, 0.54], [10.68, 6.19, 0.78], [1.48, 10.67, 8.63], [9.83, 7.02, 8.05], [9.25, 7.07, 4.03], [5.33, 9.37, 2.85], [6.65, 1.33, 0.98]]}}, "density": {"method": "The volume that VASP's r²SCAN+rVV10 gave after the learned potential's quench.", "known_error": "It was 4% from the measured density (root mean square) in 45 oxide glasses and dense films.", "g_per_cm3": 4.83}, "thermal_conductivity": {"method": "Calculated by the harmonic theory of Allen and Feldman, in r²SCAN+rVV10 without spin, by our plane-wave PAW DFT code. That relaxed the cell's atoms again at its volume, to 0.003 eV/Å, and found its force constants by perturbation theory, at 500 eV and Γ. They were interpolated to 4×4×4 wavevectors, with the long-ranged forces of the Born charges. A mode's diffusivity sums its couplings to the others by the heat flux, and we gave that sum's delta function a Gaussian's standard deviation of 1.2 meV, which is four spacings of the lower half of the modes. The modes have Bose–Einstein statistics, and the structure is frozen at every temperature. Anharmonicity, the long free paths of sound waves, any electrons' heat and a film's interfaces are left out.", "known_error": "It usually reads low, and it failed its check on films. For about 55 bulk oxide glasses at room temperature, it gave a median 0.8 of the measured value, and 0.65 to 1.1 for eight in ten. About a quarter of those were measured as diffusivities, which we multiplied by our own heat capacities. For 19 oxide and nitride films the median was 0.8 too, but that range was 0.5 to 1.6, and it predicted the changes between one laboratory's films no better than assuming none. In–Zn and In–Ga–Zn oxides read 0.45 to 0.75, and no oxide of Hf or Zr could be checked. Other temperatures are nearly unchecked, and the cold values can be much lower still, as Si₃N₄'s was at 100 K.", "at_300_k_w_per_m_k": 0.82, "along_x_y_and_z_at_300_k_w_per_m_k": [0.885, 0.805, 0.771], "by_temperature_w_per_m_k": {"100 K": 0.384, "150 K": 0.548, "200 K": 0.668, "250 K": 0.756, "300 K": 0.82, "400 K": 0.903, "500 K": 0.951, "600 K": 0.98}}, "dielectric_response": {"method": "Perturbation theory in r²SCAN+rVV10 by our DFT code, on a shifted 2×2×2 mesh, with the ions' part from the harmonic modes at Γ. One soft mode can dominate that part in a cell.", "known_error": "These weren't themselves checked against measurements. In 356 oxide cells both constants were a median 2% above those of a method in VASP, whose static constant erred by about 25% against measured oxides. That one was 1.6 to 1.8 times too high for five of nine films with much La or Zr, and only 0.4 to 0.6 of the four highest measured constants, those of Nb₂O₅, SrTa₂O₆, LaLuO₃ and a bismuth borate.", "electronic_dielectric_constant": 3.12, "static_dielectric_constant": 11.6, "mean_born_charges_e": {"Al": 2.69, "Hf": 4.51, "O": -2.02, "Sr": 2.5}}, "run_times": ["r²SCAN+rVV10 relaxation, perturbation theory with a field and Allen–Feldman sums in our DFT code (102 atoms): 500 s on 16 vCPUs (AMD EPYC)."]}